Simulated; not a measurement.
{"fragment": "CHNH2", "formula": "CH3N", "face": "C54-TiSi₂(131)", "about": "Part of a network of reactions for the thermal atomic layer deposition of TiSi2 on itself. The slab was cut from the crystal at rev-vdW-DF2's lattice (a = 4.805, b = 8.267, c = 8.541 Å), and is 7.5 Å thick, with its lowest 50% of atoms held and Si and Ti outermost. In rev-vdW-DF2 its surface energy is 10% above that of the lowest face that was tried, (111), at chemical potentials midway between those of the film's equilibria with its two neighbouring solids. In rev-vdW-DF2's tests of this slab with Cl, CO and an adatom, a finer k-mesh than the energies' moved an energy of adsorption by up to 0.01 eV (0.8%), a wider cell (where the site was the same) by 0.008 eV (0.5%), and more held layers by 0.01 eV (0.7%), where the percentages are of those energies' mean size. By rev-vdW-DF2's static energies this ending would take up more Si even at the film's Si-poor limit, so a lone fragment here binds to a face that would probably be partly covered. The film is taken to be this form of the crystal, though it may grow in another, or be amorphous.", "method": "Plane-wave PAW DFT. rev-vdW-DF2 made the structures and vibrations, from starts that learned potentials proposed, and r²SCAN+rVV10, optB88-vdW and RPBE are single points on those structures. optB88-vdW is close kin to rev-vdW-DF2, so their agreement shows little, and RPBE has no dispersion, so it binds large fragments too weakly. A star marks what is adsorbed. Each fragment is alone in its cell on a clean face, where a film that grows is crowded and rough. Energies are electronic, with no zero-point energy unless they say so. The slab is Ti24Si48, with its lowest 36 atoms held, in a cell of 1.11 nm² by 22.5 Å, with a dipole correction. Its k-mesh is 2×2 shifted for structures and 3×3 shifted for energies, which are extrapolated from a Gaussian smearing of 0.2 eV. Each energy had a search for lower electronic states. rev-vdW-DF2's also tested for a magnet, and the other methods have spin only where it found one. Free molecules and solids were relaxed in rev-vdW-DF2 too, in cells and meshes of their own, and each method has one cutoff for them and the slab. Atoms count as bonded within 1.22 times the sum of their covalent radii plus 0.1 Å, and hollows of different stacking aren't told apart. Wavenumbers are with the slab held still, so by the reduced mass the stretch of a bond to one of its atoms is too low, by up to about half where that atom is much the lighter.", "search": "The learned potential PET-MAD relaxed 40 starts, which were made by docking it at random sites. It then tried 16 changes to the lowest. Another learned potential relaxed 96 more starts. DFT relaxed 4 of the proposed structures.", "known_errors": ["Against 9 binding energies of H, O and small molecules on Ru, Rh and Ir, derived from measurements, the mean absolute error was 0.33 eV (29% of the mean size) in rev-vdW-DF2, 0.49 (43%) in r²SCAN+rVV10, 0.33 (29%) in optB88-vdW and 0.29 (25%) in RPBE. In rev-vdW-DF2, all of them were too strong. RPBE's error is mostly that of NH₃ and two alkanes, which it binds too weakly or not at all. In rev-vdW-DF2, 7 differences between them of over 0.2 eV (0.61 on average) were 25% off, and 100% had the right sign. So rev-vdW-DF2 missed our pass mark (0.2 eV and 25%, with differences under 50% off and 85% right in sign). Trends between faces are barely tested. No measured case had a halogen, a precursor or a large ligand, or was on Mo or a compound.", "A random 75 early fragments were searched again, about three times as hard and from another seed. In rev-vdW-DF2 that found a state over 0.1 eV lower (3% of a mean formation energy) in 6 of them, by at most 0.8 eV. The larger ones among them had had about 50 to 65 starts on PET-MAD, where later ones have 112."], "formation_energy_eV": {"reaction": "CH4(g) + NH3(g) → CHNH2* + 2 H2(g)", "rev-vdW-DF2": 0.37, "r²SCAN+rVV10": 0.46, "optB88-vdW": 0.37, "RPBE": 1.25, "range": "0.88 eV, 144% of their mean size (0.09 eV without RPBE)", "signs": "agree"}, "in_rev-vdW-DF2": {"bonded": "C to 1 Si and 2 Ti; N to 1 Ti", "bonds_to_the_slab_Å": {"C1–Si(s)": [1.86], "C1–Ti(s)": [2.22, 2.32], "N3–Ti(s)": [2.17]}, "own_bonds_Å": {"C1–H2": 1.12, "C1–N3": 1.46, "N3–H4": 1.02, "N3–H5": 1.02}, "bader_charge_e": -1.11, "bader_charges_e": {"C1": -0.82, "H2": 0.01, "N3": -1.07, "H4": 0.38, "H5": 0.39}, "work_function_eV": {"clean": 4.38, "with_it": 3.72}, "d_band_centre_of_the_bonded_atoms_when_clean_eV": 1.09, "largest_move_of_a_slab_atom_Å": 0.18, "wavenumbers_cm-1": "138 249 330 381 519 525 628 850 1050 1095 1248 1559 2750 3341 3422", "poses_and_their_eV_above_it_on_the_structures_mesh": [["C to 1 Si and 2 Ti; N to 1 Ti", 0.0], ["C to 1 Si and 1 Ti; N to 1 Ti", 0.18], ["C to 1 Si and 2 Ti; N to 1 Ti", 0.34], ["C to 2 Si and 1 Ti; N to 1 Ti", 0.56]], "structure_Å": "C1 0.00 0.00 1.12; H2 -0.08 -1.03 1.54; N3 -0.63 1.01 1.95; H4 -1.33 0.63 2.59; H5 0.01 1.63 2.46; Ti(s) -0.41 -1.36 -0.59; Ti(s) -1.34 1.50 -0.03; Si(s) 1.37 0.51 -0.04"}, "run_times": ["a search for a fragment's poses with the learned potential PET-MAD (77 atoms): 188 s on 16 vCPUs (AMD EPYC).", "relaxations with a learned potential, and not DFT (77 atoms): 11 s on one shared H100.", "rev-vdW-DF2 relaxation of a slab, 5 runs (72 to 77 atoms): 31 to 227 s each on 16 vCPUs (AMD EPYC, Intel Xeon).", "rev-vdW-DF2 single point on a slab, with a search for lower electronic states, 3 runs (72 to 77 atoms): 17 to 180 s each on 16 vCPUs (AMD EPYC, Intel Xeon).", "r²SCAN+rVV10 single point on a slab, with a search for lower electronic states, 2 runs (72 to 77 atoms): 97 to 195 s each on 16 vCPUs (AMD EPYC, Intel Xeon).", "optB88-vdW single point on a slab, with a search for lower electronic states, 2 runs (72 to 77 atoms): 41 to 105 s each on 16 vCPUs (AMD EPYC, Intel Xeon).", "RPBE single point on a slab, with a search for lower electronic states, 2 runs (72 to 77 atoms): 38 to 113 s each on 16 vCPUs (Intel Xeon).", "rev-vdW-DF2 force constants of an adsorbate by finite differences in the DFT code (77 atoms): 438 s on 16 vCPUs (Intel Xeon)."]}